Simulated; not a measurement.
{"fragment": "acac", "formula": "C5H7O2", "abbreviations": {"acac": "acetylacetonate, C5H7O2"}, "face": "PtSi(011)", "about": "Part of a network of reactions for the thermal atomic layer deposition of PtSi on itself. The slab was cut from the crystal at rev-vdW-DF2's lattice (a = 5.657, b = 3.626, c = 5.967 Å), and is 8.2 Å thick, with its lowest 50% of atoms held and Si outermost. In rev-vdW-DF2 it had the lowest surface energy of 37 endings of 9 low-index faces that aren't polar, each in its smallest cell, at chemical potentials midway between those of the film's equilibria with its two neighbouring solids. In rev-vdW-DF2's tests of this slab with Cl, CO and an adatom, a finer k-mesh than the energies' moved an energy of adsorption by up to 0.02 eV (1.4%), and more held layers by 0.11 eV (9.7%), where the percentages are of those energies' mean size.", "method": "Plane-wave PAW DFT. rev-vdW-DF2 made the structures and vibrations, from starts that learned potentials proposed, and r²SCAN+rVV10, optB88-vdW and RPBE are single points on those structures. optB88-vdW is close kin to rev-vdW-DF2, so their agreement shows little, and RPBE has no dispersion, so it binds large fragments too weakly. A star marks what is adsorbed. Each fragment is alone in its cell on a clean face, where a film that grows is crowded and rough. Energies are electronic, with no zero-point energy unless they say so. The slab is Pt48Si48, with its lowest 48 atoms held, in a cell of 1.58 nm² by 25 Å, with a dipole correction. Its k-mesh is 2×2 shifted for structures and 2×2 shifted for energies, which are extrapolated from a Gaussian smearing of 0.2 eV. Each energy had a search for lower electronic states. rev-vdW-DF2's also tested for a magnet, and the other methods have spin only where it found one. Free molecules and solids were relaxed in rev-vdW-DF2 too, in cells and meshes of their own, and each method has one cutoff for them and the slab. Atoms count as bonded within 1.22 times the sum of their covalent radii plus 0.1 Å, and hollows of different stacking aren't told apart. Wavenumbers are with the slab held still, so by the reduced mass the stretch of a bond to one of its atoms is too low, by up to about half where that atom is much the lighter.", "search": "The learned potential PET-MAD relaxed 112 starts, which were made by docking it at random sites. It then tried 96 changes to the lowest. Another learned potential relaxed 144 more starts. DFT relaxed 5 of the proposed structures.", "known_errors": ["Against 9 binding energies of H, O and small molecules on Ru, Rh and Ir, derived from measurements, the mean absolute error was 0.33 eV (29% of the mean size) in rev-vdW-DF2, 0.49 (43%) in r²SCAN+rVV10, 0.33 (29%) in optB88-vdW and 0.29 (25%) in RPBE. In rev-vdW-DF2, all of them were too strong. RPBE's error is mostly that of NH₃ and two alkanes, which it binds too weakly or not at all. In rev-vdW-DF2, 7 differences between them of over 0.2 eV (0.61 on average) were 25% off, and 100% had the right sign. So rev-vdW-DF2 missed our pass mark (0.2 eV and 25%, with differences under 50% off and 85% right in sign). Trends between faces are barely tested. No measured case had a halogen, a precursor or a large ligand, or was on Mo or a compound.", "A random 75 early fragments were searched again, about three times as hard and from another seed. In rev-vdW-DF2 that found a state over 0.1 eV lower (3% of a mean formation energy) in 6 of them, by at most 0.8 eV. The larger ones among them had had about 50 to 65 starts on PET-MAD, where later ones have 112."], "formation_energy_eV": {"reaction": "5 CH4(g) + 2 H2O(g) → acac* + 8.5 H2(g)", "rev-vdW-DF2": 3.38, "r²SCAN+rVV10": 3.69, "optB88-vdW": 3.16, "RPBE": 5.23, "range": "2.07 eV, 54% of their mean size (0.53 eV without RPBE)", "signs": "agree"}, "in_rev-vdW-DF2": {"bonded": "O to 1 Si (×2)", "bonds_to_the_slab_Å": {"O6–Si(s)": [1.71], "O14–Si(s)": [1.72]}, "own_bonds_Å": {"C1–C5": 1.49, "C5–O6": 1.33, "C5–C7": 1.4, "C7–C9": 1.4, "C9–C10": 1.49, "C9–O14": 1.33}, "bader_charge_e": -1.08, "bader_charges_e": {"C1": 0.01, "C5": 0.65, "O6": -1.35, "C7": -0.0, "C9": 0.66, "C10": 0.02, "O14": -1.35}, "work_function_eV": {"clean": 5.07, "with_it": 4.18}, "largest_move_of_a_slab_atom_Å": 0.14, "poses_and_their_eV_above_it_on_the_structures_mesh": [["O to 1 Si (×2)", 0.0], ["O to 1 Si (×2); C to 1 Si", 0.13], ["O to 1 Si (×2)", 0.14]], "structure_Å": "C1 0.00 0.00 2.63; H2 -0.88 0.01 3.29; H3 -0.25 0.54 1.70; H4 0.83 0.56 3.10; C5 0.45 -1.37 2.28; O6 1.56 -1.44 1.55; C7 -0.23 -2.51 2.74; H8 -1.04 -2.29 3.43; C9 -0.02 -3.87 2.49; C10 -0.82 -4.91 3.19; H11 -1.44 -4.50 3.99; H12 -0.16 -5.69 3.58; H13 -1.48 -5.40 2.44; O14 0.85 -4.34 1.61; Si(s) 1.85 -1.25 -0.12; Si(s) 0.68 -4.50 -0.10"}, "run_times": ["a search for a fragment's poses with the learned potential PET-MAD (110 atoms): 970 s on 16 vCPUs (AMD EPYC).", "relaxations with a learned potential, and not DFT (110 atoms): 36 s on one shared H100.", "rev-vdW-DF2 relaxation of a slab, 6 runs (96 to 110 atoms): 43 to 1,069 s each on 16 vCPUs (AMD EPYC, Intel Xeon).", "rev-vdW-DF2 single point on a slab, with a search for lower electronic states, 3 runs (96 to 110 atoms): 25 to 678 s each on 16 vCPUs (AMD EPYC).", "r²SCAN+rVV10 single point on a slab, with a search for lower electronic states, 2 runs (96 to 110 atoms): 137 to 231 s each on 16 vCPUs (AMD EPYC, Intel Xeon).", "optB88-vdW single point on a slab, with a search for lower electronic states, 2 runs (96 to 110 atoms): 42 to 169 s each on 16 vCPUs (AMD EPYC, Intel Xeon).", "RPBE single point on a slab, with a search for lower electronic states, 2 runs (96 to 110 atoms): 25 to 91 s each on 16 vCPUs (AMD EPYC, Intel Xeon).", "rev-vdW-DF2 force constants of an adsorbate by finite differences in the DFT code, 3 runs (110 atoms): 755 to 1,165 s each on 16 vCPUs (Intel Xeon)."]}